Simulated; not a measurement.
{"formula": "La2O2S", "space_group": "P6_3/mmc", "property": "lattice thermal conductivity", "of": {"temperature_K": 600}, "method": {"name": "the phonons' Boltzmann equation with three-phonon, four-phonon and isotope scattering, and wave-like tunnelling between branches, on forces from r²SCAN", "program": "The DFT code, phono3py 4.13 and FourPhonon 1.3, with our own scripts for the force constants", "known_error": "In our test of r²SCAN near 300 K on 44 crystals that are bonded in three dimensions, it lay typically 13% above single crystals' measured values and 50% above polycrystals', and one in ten was off by a factor of 2."}, "notes": ["The crystal is taken as perfectly ordered, and any mixing of its elements on one kind of site, as in a solid solution, would usually lower the conductivity, and greatly if their masses differ widely.", "The conductivity is a mean over directions, for the perfect lattice as it is at 0 K, whether or not that survives to this temperature.", "The force constants were fitted to the forces in 68 randomly displaced supercells, with Born charges found by perturbation theory with r²SCAN.", "The strongest bonds set the cubic forces' share, which says little of a loosely held atom.", "The carriers' medians are weighted by the heat that each mode carries, and that of the free path needn't be the product of the other two. These medians follow whichever modes still carry the heat, so more scattering can raise them.", "Branches are counted from the lowest at each wavevector.", "The phonons' mesh has 1,125 wavevectors, and a listed mode's share of the heat is that of all its equivalent wavevectors together. The modes nearest Γ also stand for the longer waves that the mesh misses, so their shares, and those of the lowest frequencies, depend on the mesh.", "Tunnelling between branches is in the conductivity, and is left out of the shares of the heat and of the medians.", "Wavevectors q are in the reciprocal axes of the conventional cell.", "The remaining notes are on the crystal's structure and ground state.", "The gap in r²SCAN is typically 20 to 30% too narrow, by our tests."], "values": {"conductivity_W_per_m_K": 4.8, "conductivity_by_axis_W_per_m_K": {"a": 5.4, "b": 5.4, "c": 3.5}, "isotopically_pure_conductivity_W_per_m_K": 4.8, "conductivity_in_100_nm_grains_W_per_m_K": 3.4, "conductivity_by_axis_within_one_100_nm_grain_W_per_m_K": {"a": 3.9, "b": 3.9, "c": 2.3}, "frequency_below_which_heat_is_carried_in_100_nm_grains_cm-1": {"50%": 76, "90%": 158}, "percent_of_heat_by_the_lowest_three_branches_in_100_nm_grains": 52, "lattice_thermal_diffusivity_mm2_per_s": 2.4, "isochoric_heat_capacity_MJ_per_m3_K": 2.0, "heat_carriers": {"median_free_path_nm": 30, "median_speed_km_per_s": 2.7, "median_lifetime_ps": 9.9, "percent_of_heat_capacity_that_carries_half_the_heat": 1.3}, "frequency_below_which_heat_is_carried_cm-1": {"50%": 60, "90%": 137}, "percent_of_heat_by_frequency_cm-1": {"0 to 20": 3, "20 to 40": 25, "40 to 60": 21, "60 to 80": 17, "80 to 100": 11, "100 to 120": 8, "120 to 140": 5, "140 to 160": 3, "160 to 180": 1, "180 to 200": 1, "over 200": 4}, "percent_of_heat_by_branch": {"1": 21, "2": 19, "3": 22, "4": 10, "5": 8, "6": 3, "7 to 30": 17}, "modes_that_carry_the_most_heat": [{"branch": 3, "at": "q = (1/15, 0, 0)", "equivalent_wavevectors": 6, "frequency_cm-1": 34, "speed_km_per_s": 5.3, "lifetime_ps": 53, "percent_of_heat": 7.1}, {"branch": 3, "at": "q = (1/15, 0, 1/5)", "equivalent_wavevectors": 12, "frequency_cm-1": 42, "speed_km_per_s": 5.2, "lifetime_ps": 26, "percent_of_heat": 5.4}, {"branch": 2, "at": "q = (1/15, 0, 1/5)", "equivalent_wavevectors": 12, "frequency_cm-1": 24, "speed_km_per_s": 3.0, "lifetime_ps": 51, "percent_of_heat": 3.6}, {"branch": 3, "at": "q = (0, 0, 1/5)", "equivalent_wavevectors": 2, "frequency_cm-1": 26, "speed_km_per_s": 5.5, "lifetime_ps": 79, "percent_of_heat": 2.9}, {"branch": 1, "at": "q = (1/15, 0, 0)", "equivalent_wavevectors": 6, "frequency_cm-1": 17, "speed_km_per_s": 2.6, "lifetime_ps": 72, "percent_of_heat": 2.4}, {"branch": 2, "at": "q = (1/15, 0, 2/5)", "equivalent_wavevectors": 12, "frequency_cm-1": 34, "speed_km_per_s": 3.0, "lifetime_ps": 35, "percent_of_heat": 1.9}, {"branch": 5, "at": "q = (1/15, 0, 2/5)", "equivalent_wavevectors": 12, "frequency_cm-1": 60, "speed_km_per_s": 4.8, "lifetime_ps": 13, "percent_of_heat": 1.8}, {"branch": 1, "at": "q = (1/15, 1/15, 1/5)", "equivalent_wavevectors": 12, "frequency_cm-1": 33, "speed_km_per_s": 2.7, "lifetime_ps": 32, "percent_of_heat": 1.4}], "heat_capacity_weighted_anharmonic_linewidth_percent_of_frequency": 3.8, "cubic_forces_at_classical_thermal_displacements_percent_of_harmonic": 21, "four_phonon_percent_of_heat_carrying_phonons_scattering": 7, "tunnelling_percent_of_conductivity": 5}, "structure": {"cell": {"a": 4.04, "c": 14.154}, "sites": [["La", "4f", "1/3", "2/3", 0.1084], ["O", "4f", "1/3", "2/3", 0.5632], ["S", "2b", 0, 0, 0.25]], "relaxed_in": "r²SCAN", "starting_structure": "a calculated one from the Alexandria database"}, "ground_state": {"method": "r²SCAN", "program": "dft", "energy_above_hull_meV_per_atom": 29, "magnetic_order": "none"}, "notes_on_the_results": {"notes": ["The conductivity would be 8% higher without four-phonon scattering, and 1% lower in the relaxation-time approximation.", "Our own correction for the longest sound waves, which phono3py's mesh samples poorly, gives 10% of the conductivity.", "The grains' walls are taken to scatter every phonon. The conductivity in grains includes 0.23 W/(m K) of tunnelling, which was calculated again with the walls' scattering added to the modes' widths. The values by axis within one grain include tunnelling.", "Tunnelling isn't calculated again for the mean values without four-phonon scattering and with one isotope of each element, but is held at 0.23 W/(m K).", "By the fitted force constants, the lowest optical mode at Γ is 52 cm⁻¹, moving the atoms mostly perpendicular to c, with 92% of its kinetic energy on La; and the lowest mode of the waves that double the cell, at A, is 34 cm⁻¹, moving the atoms mostly perpendicular to c, with 85% of its kinetic energy on La. Under 40 cm⁻¹ the fit can be off by tens of cm⁻¹, and can hide a weak instability. A mode can be low because its atoms are heavy, so these shares needn't show which atom is held most loosely.", "A separate calculation of its harmonic spectrum, by frozen waves, found no imaginary mode at its own wavevectors.", "The remaining notes are on the crystal's structure and ground state.", "The crystal lies 29 meV per atom above another structure of this formula, a measured one (COD 2106402) in space group P-3m1."]}, "run_times": {"this_property": ["Drawing of randomly displaced supercells: 1 s on 4 vCPUs (AMD EPYC).", "r²SCAN single point, 68 runs: from 21 s (30 atoms, 4 k-points) to 54 s (50 atoms, 4 k-points) on 4 vCPUs (Intel Xeon), summing to 40 min.", "r²SCAN single point, 4 runs: from 7 s (30 atoms, 18 k-points) to 20 s (50 atoms, 10 k-points) on 16 vCPUs, summing to 59 s.", "r²SCAN DFPT permittivity and Born charges with their ground state (10 atoms, 72 k-points, further k-points of its own for the field's response): 46 s on 4 vCPUs (Intel Xeon).", "phono3py and FourPhonon, phonon Boltzmann transport with three-phonon scattering and randomly sampled four-phonon processes, after a fit of force constants to given forces (10 atoms, 1,125 three-phonon q-points): 3.4 min on 16 vCPUs (AMD EPYC).", "Together these used 3.9 vCPU-hours."]}}